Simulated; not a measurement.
{"title": "On ScF₃(100) at its fivefold site, one Sc atom takes 1 DME", "sort": "ligand addition", "process": "A model of a step in thermal atomic layer etching. Materials and reagents are varied systematically, so this pair needn't be a known or workable etch.", "surface": "ScF₃(100) at its fivefold site. The reacting atom is one of the top Sc atoms, chosen for its low coordination. It starts with 5 F as neighbours, of which no F is terminal.", "notation": "Each energy is that of its equation's right side less the left, so it's negative where energy is released. What isn't in square brackets is a gas. DME is 1,2-dimethoxyethane.", "series": [{"series": "On fluorides and fluorinated surfaces, a metal atom takes 1 DME", "what_changes": "the surface", "here": "ScF₃(100) at its fivefold site"}, {"series": "On ScF₃(100) at its fivefold site, one Sc atom takes 1 of a neutral base", "what_changes": "the ligand", "here": "DME"}], "method": {"slab": "The slab was cut from the crystal, at r²SCAN+rVV10's lattice, as a stoichiometric and nonpolar one whose ending the learned potential PET-MAD chose. Both its sides were relaxed in r²SCAN+rVV10 before its lowest atoms were held. For this record DFT relaxed all but the 35 held atoms of the slab's 120 (Sc₃₀F₉₀), in a periodic cell of 12.72 by 12.72 Å at 90° (1.62 nm²) that is 32.5 Å high.", "dft": "Plane-wave PAW DFT in our DFT code, with a cutoff of 570 eV (around which the plane waves fade out), the Γ point alone, Gaussian smearing of 0.02 eV and a dipole correction. Each gas is one molecule in a box, at the same cutoff. Structures were converged on r²SCAN+rVV10's own forces, to 0.03 eV/Å unless a doubt says otherwise, by our optimiser, in which a learned potential only chooses the next point. Each energy is then a single point with a search for lower electronic states, magnetic ones included. The values in HSE06-D3(BJ), rev-vdW-DF2, RPBE and ωB97M-V are such single points on r²SCAN+rVV10's structures, and not those methods' own minima or saddles. RPBE has no dispersion term, so can put a state that dispersion binds, as it does a large adsorbed molecule, far too high.", "search": "Each changed surface was searched with the potential PET-MAD-S 1.6, learned from r²SCAN without spin, with D3(BJ) added, in 144 to 528 relaxations from random starts, short hot dynamics, ligands placed anew and hops of anions. Only forms in which every ligand is whole and bonded to the reacting atom, and no other metal atom has moved by over 1.6 Å, were counted. Those counts include a deeper search, from new starts and with more moves of anions, for the surface without its Sc atom and 3 F. The vacancy was also searched without the limit on moves. More starts were then made from these states' forms and their relatives' (with other ligands, or more or fewer, on this slab or a like one), and most were first relaxed and ranked with a second learned potential. Such a start led DFT to the given form of [the surface without its Sc atom and 3 F] and [the surface without its Sc atom and 3 F, with its other metal atoms free to change sites]. This record's counts and times leave out that ranking, and the starts that weren't kept. Molecules' shapes and spins were searched with the learned potential OrbMol-v2. DFT relaxed the lowest one or few of each, and its own lowest is given. A lower form may exist.", "crystal": "The bulk crystal is ScF₃ in the space group Pm-3m, relaxed in r²SCAN+rVV10, with a 5×5×5 mesh of k-points."}, "known_errors": ["This sort of step hasn't been checked against measurements on surfaces.", "A search with twice the effort and another seed led DFT to a form of one of the changed surfaces over 0.1 eV lower in 11 of 46 repeated cases (by up to 1.33 eV). Those repeats were made without any deeper search. On halides, slabs with 1.5 to 2.1 times the atoms changed 12 cases' energies by 0.076 eV on average (2.1% of their mean size), and by at most 0.22. VASP, on the same structures and where it found the same total moments, changed 26 cases' energies by 0.035 eV on average (1.3% of their mean size), and by at most 0.18. A finer k-mesh changed 24 cases' energies by 0.007 eV on average (0.2% of their mean size), and by at most 0.08.", "With two or more ligands on the atom, one search alone can miss a far lower form. ", "Molecules and crystals passed our check of the changes between like cases, against measured or tabulated enthalpies, which include the vibrations that these energies lack. r²SCAN+rVV10's mean errors, with their shares of the enthalpies' mean size, were 0.17 eV (5%) for 19 sublimations of halides, 0.10 eV (9%) for 13 gaseous dimers and adducts, 0.31 eV (33%) for 9 gas reactions that each exchange two to four F for Cl (half of it from InF₃ alone) and 0.33 eV (35%) for 4 reactions that form gaseous acetylacetonates. In the first two groups its values mostly lie above the enthalpies. On r²SCAN+rVV10's structures the four shares were 4, 8, 50 and 52% in HSE06-D3(BJ); 11, 10, 39 and 46% in rev-vdW-DF2; 43, 42, 41 and 53% in RPBE; 4, 5, 35 and 24% in ωB97M-V.", "Energies are electronic ones, extrapolated to no smearing, with no zero-point, thermal or entropy terms and no spin–orbit coupling. They hold for this slab and coverage, and the slab's size wasn't varied for this case.", "These are differences between minima. No barrier was calculated, nor any decomposition of the ligands, and each gas is the one written molecule, though some would condense or form larger ones."], "doubts": ["Some of these results are doubtful; see the notes after them."], "values": [{"quantity": "energy to take up the last ligand", "definition": "[the starting surface] + DME → [the surface with 1 DME on its Sc atom]", "eV": {"r²SCAN+rVV10": -2.21, "HSE06-D3(BJ)": -1.88, "rev-vdW-DF2": -1.8, "RPBE": -0.35, "ωB97M-V": -2.31}, "agreement": "The 4 methods with dispersion agree on the sign, and span 0.51 eV, or 23% of r²SCAN+rVV10's value. RPBE, without dispersion, has the same sign as r²SCAN+rVV10."}, {"quantity": "energy for the atom to leave with its ligands", "definition": "[the surface with 1 DME on its Sc atom] → [the surface without its Sc atom and 3 F] + ScF₃(DME)", "eV": {"r²SCAN+rVV10": 5.25, "HSE06-D3(BJ)": 5.58, "rev-vdW-DF2": 4.79, "RPBE": 3.71, "ωB97M-V": 5.42}, "agreement": "The 4 methods with dispersion agree on the sign, and span 0.79 eV, or 15% of r²SCAN+rVV10's value. RPBE, without dispersion, has the same sign as r²SCAN+rVV10."}, {"quantity": "energy for the atom to leave as its plain halide", "definition": "[the starting surface] → [the surface without its Sc atom and 3 F] + ScF₃", "eV": {"r²SCAN+rVV10": 5.04, "HSE06-D3(BJ)": 5.53, "rev-vdW-DF2": 4.78, "RPBE": 4.57, "ωB97M-V": 5.09}, "agreement": "The 4 methods with dispersion agree on the sign, and span 0.75 eV, or 15% of r²SCAN+rVV10's value. RPBE, without dispersion, has the same sign as r²SCAN+rVV10."}, {"quantity": "energy of the whole removal from this site", "definition": "[the starting surface] + DME → [the surface without its Sc atom and 3 F] + ScF₃(DME)", "eV": {"r²SCAN+rVV10": 3.04, "HSE06-D3(BJ)": 3.69, "rev-vdW-DF2": 2.99, "RPBE": 3.36, "ωB97M-V": 3.11}, "agreement": "The 4 methods with dispersion agree on the sign, and span 0.70 eV, or 23% of r²SCAN+rVV10's value. RPBE, without dispersion, has the same sign as r²SCAN+rVV10."}, {"quantity": "energy of the vacancy's healing", "definition": "[the surface without its Sc atom and 3 F] → [the surface without its Sc atom and 3 F, with its other metal atoms free to change sites]", "eV": {"r²SCAN+rVV10": -0.47, "HSE06-D3(BJ)": -0.46, "rev-vdW-DF2": -0.44, "ωB97M-V": -0.5}}, {"quantity": "energy of the whole removal from the bulk crystal", "definition": "[one Sc atom's share of the bulk crystal] + DME → ScF₃(DME)", "eV": {"r²SCAN+rVV10": 1.76, "HSE06-D3(BJ)": 1.86, "rev-vdW-DF2": 1.48, "RPBE": 1.27, "ωB97M-V": 1.81}, "agreement": "The 4 methods with dispersion agree on the sign, and span 0.38 eV, or 22% of r²SCAN+rVV10's value. RPBE, without dispersion, has the same sign as r²SCAN+rVV10."}], "notes": ["The energies of leaving and removal are to the vacancy at the atom's own site. Adding the energy of healing gives them once its neighbours have moved. The healed form includes a wider rearrangement of the slab."], "states": {"about": "All of these are r²SCAN+rVV10's, unless a key names another method. An atom's number is its place in the cell, and a bonded neighbour is any atom within about 1.3 times the sum of the covalent radii. A slab's gap and edges are those of the whole thin slab at its k-points, surface states and underside included, so they aren't the material's own. Where a molecule has no bound empty level, its LUMO is a state of its box. The dipole is the whole cell's, and is positive where its positive end is on top. Numbers differ from state to state. Positions are those of the reacting atom, its ligands and their bonded neighbours, or of the atoms around a vacancy, with the vacuum along +z.", "each": [{"state": "the starting surface", "formula": "Sc₃₀F₉₀", "bonded_neighbours_Å": {"Sc23": "F70 1.92, F97 1.98, F98 1.99, F99 1.99, F92 1.99"}, "bonds_that_tie_it_to_the_surface_Å": {"Sc23": [1.92, 1.98, 1.99, 1.99, 1.99]}, "bader_charges_e": {"Sc23": 2.27}, "gap_eV": {"r²SCAN+rVV10": 5.96, "HSE06-D3(BJ)": 7.66}, "band_edges_from_the_vacuum_eV": {"r²SCAN+rVV10": {"highest_filled": -10.08, "lowest_empty": -4.12}, "HSE06-D3(BJ)": {"highest_filled": -11.18, "lowest_empty": -3.52}}, "dipole_e_Å": 0.01, "positions_Å": "Sc23 8.91 1.27 15.91; F70 8.82 1.41 13.99; F92 10.78 0.63 16.08; F97 9.55 3.12 16.28; F98 7.06 1.87 16.30; F99 8.31 -0.61 16.11"}, {"state": "the surface with 1 DME on its Sc atom", "formula": "Sc₃₀C₄H₁₀O₂F₉₀", "other_starts_relaxed_by_dft_lie_higher_by_eV": [0.0, 0.04, 0.54], "bonded_neighbours_Å": {"Sc23": "F70 1.96, F98 2.00, F97 2.00, F99 2.02, F92 2.03, O121 2.22"}, "bonds_that_tie_it_to_the_surface_Å": {"Sc23": [1.96, 2.0, 2.0, 2.02, 2.03]}, "ligands'_bonds_to_metal_atoms_Å": ["DME: O121–Sc23 2.22, O125–Sc30 2.27"], "rise_from_its_starting_place_Å": 0.05, "bader_charges_e": {"Sc23": 2.27, "O121": -1.15, "O125": -1.15, "sum over the ligands": 0.14}, "gap_eV": {"r²SCAN+rVV10": 5.17, "HSE06-D3(BJ)": 6.72}, "band_edges_from_the_vacuum_eV": {"r²SCAN+rVV10": {"highest_filled": -7.77, "lowest_empty": -2.6}, "HSE06-D3(BJ)": {"highest_filled": -8.66, "lowest_empty": -1.94}}, "dipole_e_Å": 1.38, "positions_Å": "Sc23 8.91 1.31 15.95; Sc30 12.80 0.28 16.10; F70 8.74 1.37 14.00; F92 10.86 0.72 15.79; F97 9.47 3.23 16.06; F98 7.01 1.84 16.24; F99 8.33 -0.63 16.06; O121 9.22 1.32 18.15; C122 8.43 2.30 18.86; C123 9.58 0.23 19.01; C124 10.65 -0.63 18.40; O125 11.91 0.02 18.18; C126 12.54 0.50 19.38; H127 8.24 3.13 18.18; H128 7.48 1.86 19.18; H129 9.00 2.67 19.71; H130 8.71 -0.41 19.19; H131 9.91 0.66 19.97; H132 10.33 -1.02 17.44; H133 10.81 -1.49 19.07; H134 12.12 1.46 19.67; H135 13.60 0.63 19.16; H136 12.41 -0.24 20.17"}, {"state": "DME", "formula": "C₄H₁₀O₂", "bader_charges_e": {"O5": -1.12}}, {"state": "the surface without its Sc atom and 3 F", "formula": "Sc₂₉F₈₇", "other_starts_relaxed_by_dft_lie_higher_by_eV": [0.4, 0.5, 0.62, 0.79], "bonded_neighbours_Å": {"Sc13": "F39 1.91, F69 2.00, F68 2.00, F70 2.00, F61 2.01", "Sc25": "F100 1.99, F109 2.03, F77 2.04, F90 2.04, F99 2.08, F101 2.21", "Sc23": "F97 2.00, F108 2.01, F95 2.02, F71 2.03, F92 2.11, F96 2.16", "Sc24": "F74 1.98, F98 2.00, F94 2.00, F108 2.13, F97 2.13, F99 2.14", "Sc28": "F86 2.00, F105 2.01, F106 2.03, F89 2.04, F109 2.11, F100 2.14", "F95": "Sc23 2.02, Sc22 2.11", "F90": "Sc25 2.04, Sc29 2.09"}, "gap_eV": {"r²SCAN+rVV10": 5.6, "HSE06-D3(BJ)": 7.32}, "dipole_e_Å": 0.18, "positions_Å": "Sc13 8.92 1.25 11.89; Sc23 7.74 -3.77 15.88; Sc24 6.18 -6.68 15.83; Sc25 3.96 2.60 15.89; Sc28 1.01 4.07 15.81; F90 2.55 1.25 15.30; F95 9.05 -5.18 15.27"}, {"state": "ScF₃(DME)", "formula": "ScC₄H₁₀O₂F₃", "other_starts_relaxed_by_dft_lie_higher_by_eV": [0.12], "bonded_neighbours_Å": {"Sc1": "F2 1.87, F4 1.87, F3 1.88, O9 2.27, O5 2.31"}, "bader_charges_e": {"Sc1": 2.14, "F2": -0.74, "F3": -0.75, "F4": -0.75, "O5": -1.14, "O9": -1.15}, "homo_lumo_gap_eV": {"r²SCAN+rVV10": 7.15, "HSE06-D3(BJ)": 7.88}, "positions_Å": "Sc1 7.96 7.03 9.47; F2 6.40 6.45 10.32; F3 8.10 6.17 7.81; F4 9.49 6.82 10.54; O5 7.59 8.97 10.66; C6 7.47 8.72 12.07; C7 8.62 9.91 10.36; C8 8.54 10.14 8.87; O9 8.53 8.86 8.26; C10 8.60 8.91 6.83; H11 7.20 9.65 12.58; H12 8.41 8.33 12.46; H13 6.68 7.98 12.18; H14 8.46 10.85 10.90; H15 9.59 9.49 10.64; H16 7.62 10.68 8.60; H17 9.40 10.72 8.53; H18 8.55 7.89 6.48; H19 7.75 9.49 6.44; H20 9.54 9.38 6.52"}, {"state": "ScF₃", "formula": "ScF₃", "bonded_neighbours_Å": {"Sc1": "F3 1.84, F4 1.84, F2 1.84"}, "bader_charges_e": {"Sc1": 2.16, "F4": -0.72}}, {"state": "the surface without its Sc atom and 3 F, with its other metal atoms free to change sites", "formula": "Sc₂₉F₈₇", "other_starts_relaxed_by_dft_lie_higher_by_eV": [0.77, 0.79, 0.99, 1.0, 1.0, 1.1, 1.26], "bonded_neighbours_Å": {"Sc29": "F69 1.92, F96 1.96, F97 2.02, F91 2.02, F95 2.12", "F95": "Sc22 2.11, Sc29 2.12", "F69": "Sc29 1.92, Sc13 2.10", "F97": "Sc29 2.02, Sc23 2.17", "F96": "Sc29 1.96, Sc25 2.12", "F91": "Sc29 2.02, Sc26 2.12", "Sc26": "F81 1.95, F103 2.03, F104 2.04, F98 2.08, F109 2.09, F91 2.12", "Sc21": "F63 1.96, F105 2.04, F93 2.07, F107 2.10, F108 2.10, F92 2.10"}, "gap_eV": {"r²SCAN+rVV10": 5.53, "HSE06-D3(BJ)": 7.13}, "dipole_e_Å": 1.14}]}, "notes_on_the_results": {"doubts": ["In the surface without its Sc atom and 3 F, 3 atoms that lay over 6 Å from the site have moved by over 0.9 Å, so its energy includes a wider rearrangement, and may depend on the cell.", "Against the bulk crystal the vacancy costs 1.28 eV in r²SCAN+rVV10 but 1.83 in HSE06-D3(BJ), so its form may be peculiar to the former."]}, "run_times": ["r²SCAN+rVV10 relaxation in our DFT code, with the learned potential PET-MAD choosing the steps, 19 runs (116 to 136 atoms): 44 to 257 s each on 16 vCPUs (AMD EPYC, AMD EPYC 9755, Intel Xeon).", "r²SCAN+rVV10 single point in our DFT code, with a search for lower electronic states, 19 runs (116 to 136 atoms): 87 to 502 s each on 16 vCPUs (AMD EPYC, AMD EPYC 9755, Intel Xeon, Intel Xeon 6975P-C, Intel Xeon Platinum 8259CL).", "search for low forms with the learned potential PET-MAD and D3(BJ), 3 runs (116 to 136 atoms): 1,313 to 2,608 s each on 16 vCPUs (AMD EPYC, Intel Xeon).", "search for low forms with the learned potential PET-MAD and D3(BJ), 3 runs (116 to 120 atoms): 1,536 to 3,007 s each on 32 vCPUs (AMD EPYC).", "rev-vdW-DF2 single point in our DFT code, with a search for lower electronic states, 4 runs (116 to 136 atoms): 55 to 177 s each on 16 vCPUs (AMD EPYC, AMD EPYC 9755, Intel Xeon).", "RPBE single point in our DFT code, with a search for lower electronic states, 4 runs (116 to 136 atoms): 38 to 95 s each on 16 vCPUs (AMD EPYC, AMD EPYC 9755).", "HSE06-D3(BJ) single point in our DFT code, with a search for lower electronic states, 4 runs (116 to 136 atoms): 18 to 24 s each on one H100.", "ωB97M-V single point in our DFT code, with a search for lower electronic states (120 atoms): 54 s on one H200.", "ωB97M-V single point in our DFT code, with a search for lower electronic states, 3 runs (116 to 136 atoms): 52 to 77 s each on one H100.", "search for a molecule's low forms with the learned potential OrbMol-v2, 3 runs (4 to 20 atoms): 13 to 75 s each on 8 vCPUs (AMD EPYC, Intel Xeon).", "r²SCAN+rVV10 relaxation of a molecule in our DFT code, with the learned potential OrbMol-v2 choosing the steps, 4 runs (4 to 20 atoms): 16 to 54 s each on 16 vCPUs (AMD EPYC, Intel Xeon).", "r²SCAN+rVV10 single point of a molecule in our DFT code, with a search for lower electronic states, 2 runs (4 to 16 atoms): 37 to 47 s each on 8 vCPUs (AMD EPYC).", "rev-vdW-DF2 single point of a molecule in our DFT code, with a search for lower electronic states, 2 runs (4 to 16 atoms): 20 to 30 s each on 8 vCPUs (AMD EPYC).", "RPBE single point of a molecule in our DFT code, with a search for lower electronic states, 2 runs (4 to 16 atoms): 9 to 15 s each on 8 vCPUs (AMD EPYC).", "HSE06-D3(BJ) single point of a molecule in our DFT code, with a search for lower electronic states (16 atoms): 13 s on one H200.", "ωB97M-V single point of a molecule in our DFT code, with a search for lower electronic states (16 atoms): 20 s on one H200.", "r²SCAN+rVV10 single point of a molecule in our DFT code, with a search for lower electronic states, 2 runs (20 atoms): 87 to 88 s each on 16 vCPUs (AMD EPYC 9755, Intel Xeon 6975P-C).", "rev-vdW-DF2 single point of a molecule in our DFT code, with a search for lower electronic states (20 atoms): 59 s on 16 vCPUs (Intel Xeon).", "RPBE single point of a molecule in our DFT code, with a search for lower electronic states (20 atoms): 61 s on 16 vCPUs (Intel Xeon).", "HSE06-D3(BJ) single point of a molecule in our DFT code, with a search for lower electronic states (20 atoms): 85 s on 16 vCPUs (AMD EPYC 9755).", "ωB97M-V single point of a molecule in our DFT code, with a search for lower electronic states (20 atoms): 308 s on 16 vCPUs (Intel Xeon).", "HSE06-D3(BJ) single point of a molecule in our DFT code, with a search for lower electronic states (4 atoms): 24 s on 8 vCPUs (AMD EPYC).", "ωB97M-V single point of a molecule in our DFT code, with a search for lower electronic states (4 atoms): 60 s on 8 vCPUs (AMD EPYC).", "r²SCAN+rVV10 single point of the bulk crystal in our DFT code, with a search for lower electronic states (4 atoms): 5 s on 16 vCPUs (AMD EPYC).", "rev-vdW-DF2 single point of the bulk crystal in our DFT code, with a search for lower electronic states (4 atoms): 4 s on 16 vCPUs (AMD EPYC).", "RPBE single point of the bulk crystal in our DFT code, with a search for lower electronic states (4 atoms): 5 s on 16 vCPUs (AMD EPYC).", "HSE06-D3(BJ) single point of the bulk crystal in our DFT code, with a search for lower electronic states (4 atoms): 13 s on one H200.", "ωB97M-V single point of the bulk crystal in our DFT code, with a search for lower electronic states (4 atoms): 16 s on one H200."]}